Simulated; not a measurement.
{"material": "IrSi on CdSe(0001)", "family": "semiconductors under one contact", "design": {"semiconductor": "CdSe", "face": "(0001)", "contact": "IrSi"}, "name": "IrSi on CdSe(0001)", "semiconductor": "CdSe", "semiconductor_face": "(0001)", "contact": "IrSi", "contact_structure": "MnP type", "contact_space_group": "Pnma", "spin": "none, so any magnetic order is left out", "terminating_element": null, "segregated_element": null, "method": "Periodic cells of alternating semiconductor and contact, each with two interfaces and its own orientation of the contact, which takes the strain. The learned potential PET-MAD chose each cell's endings and arrangement. Our DFT code then relaxed all but the semiconductor's middle in r²SCAN (PAW, 480 eV). A barrier joins r²SCAN's Fermi level to the bulk's HSE06 band edges through the electrostatic potential in that middle, with spin–orbit coupling in the valence edge. It is the named face's, and the interface energy is the mean of that face's and the opposite one's. The interface energy is against the bulk semiconductor and the strained contact, whose strain energy is the learned potential's, at the chemical potentials given, which are in the middle of any range that is left free, and against the pure element for any added atoms. That with no reservoir has each cell at the potentials that favour it least, of those that the two crystals allow. A relaxation has settled once its forces are under 0.12 eV/Å and the next step promises under 0.03 eV, or once they are under 0.35 eV/Å and two steps have gained under 0.03 eV.", "check_against_measurements": {"summary": "The calculated electron barriers were compared with 84 published values, for cleanly laid metals and a few silicides on 16 semiconductors, and their difference between two semiconductors under one contact was 0.42 eV off (root mean square), or 0.38 eV without two partly finished cases. Diamond, SiC, GaN and ZnO were then set aside, as their barriers had been 0.6 to 1.2 eV off in separate checks of changing the contact, and on the other eleven it was 0.30 eV off, against 0.58 eV for predicting none, with barriers that were 0.16 eV too low on average, and nearly 0.4 eV on ZnS, ZnTe and CdTe. The difference between two contacts on one III–V crystal was worse than predicting none, and so was that between two nitrides or other such compounds on Si or Ge. On Ge, counting a later comparison, six of the seven contacts that were calculated under 0.35 eV measure 0.49 to 0.60. The ordered alloys, InAs, GaSb, AlSb, AlP, BP, BAs, BeTe, CdSe, the polar faces of CdS, compound contacts on any of these but Si and Ge, hole barriers, interface energies and the effect of changing the face are unchecked.", "properties": {"electron barrier": {"bar": "missed, with an error in a change of 0.42 eV, against a bar of 0.40 and 1.50 for predicting no change, once two partly finished cases are counted", "least_change_taken_as_resolved": "0.45 eV"}}, "failed": {"a barrier's change between two contacts on one III–V crystal": "an error in a change of 0.22 eV, against a bar of 0.40 and 0.17 for predicting no change", "a barrier's change between two nitrides or other such compounds on Si or Ge": "an error in a change of 0.36 eV, against a bar of 0.40 and 0.26 for predicting no change"}}, "notes": ["on this polar face the barrier is rough, as the potential's slope in the semiconductor's middle is followed in a straight line to the face", "every interface is clean and at 0 K; the search lets the outer 3 to 4 Å of each crystal mix, which for a reactive metal can take up most or all of the contact, as that may be only 11 Å thick", "the search is short and can miss the lowest arrangement, and the barriers have no image lowering or band bending", "the k-mesh is shifted to leave out the zone's centre, so states at a band's very edge aren't sampled; a negative barrier means that the Fermi level lies in the band, and its size is rough", "VASP supplied the band edges' small steps from the k-mesh to the true extrema, and the spin–orbit shift", "the search could add or remove outer atoms, so the element that meets the contact needn't be the one that usually ends this face"], "caution": "Some of these results are doubtful; see the notes after them.", "electron_barrier_eV": 0.01, "hole_barrier_eV": 1.41, "hse06_band_gap_eV": 1.41, "interface_energy_J_per_m2": 1.62, "interface_energy_with_no_reservoir_J_per_m2": 2.09, "values_are": "means over the cells", "cells_without_a_result": 0, "barrier_standard_error_eV": 0.18, "barrier_standard_error_is": "from these cells' scatter", "chemical_potentials_against_the_elements_eV": {"Cd": -0.76, "Se": -0.76, "Ir": -0.73, "Si": -0.73}, "cells": [{"contact_face": "(100)", "contact_strains_percent": [0.8, -4.5], "area_angstrom2": 98.1, "formula": "Cd42Ir51Se48Si59", "electron_barrier_eV": 0.19, "hole_barrier_eV": 1.23, "interface_energy_J_per_m2": 1.63, "rough_electron_barrier_at_the_opposite_face_eV": 0.46, "k_mesh": [4, 2, 1], "largest_force_eV_per_angstrom": 0.093, "relaxation_settled": true, "thickest_mixed_layer_angstrom": 0.0, "contact_atoms": 110, "contact_atoms_over_3.6_angstrom_from_the_semiconductors": 84, "structure_from_the_learned_potential": {"lattice_angstrom": [[-8.692, 0.0, 0.0], [2.173, -11.292, 0.0], [2.364, -4.74, 42.534]], "species": ["Si", "Si", "Si", "Si", "Si", "Ir", "Ir", "Ir", "Ir", "Ir", "Ir", "Ir", "Ir", "Ir", "Ir", "Si", "Si", "Si", "Si", "Si", "Si", "Si", "Cd", "Si", "Si", "Se", "Se", "Se", "Cd", "Se", "Se", "Se", "Cd", "Cd", "Cd", "Cd", "Se", "Se", "Se", "Se", "Se", "Se", "Cd", "Cd", "Cd", "Cd", "Cd", "Cd", "Se", "Se", "Se", "Se", "Se", "Se", "Cd", "Cd", "Cd", "Cd", "Cd", "Cd", "Se", "Se", "Se", "Se", "Se", "Se", "Cd", "Cd", "Cd", "Cd", "Cd", "Cd", "Se", "Se", "Se", "Se", "Se", "Se", "Cd", "Cd", "Cd", "Cd", "Cd", "Cd", "Se", "Se", "Se", "Se", "Se", "Se", "Cd", "Cd", "Cd", "Cd", "Cd", "Cd", "Se", "Se", "Se", "Se", "Se", "Se", "Cd", "Cd", "Cd", "Cd", "Cd", "Cd", "Se", "Se", "Se", "Se", "Se", "Se", "Ir", "Si", "Si", "Si", "Si", "Si", "Si", "Si", "Si", "Si", "Si", "Ir", "Ir", "Ir", "Ir", "Ir", "Ir", "Ir", "Ir", "Ir", "Ir", "Si", "Si", "Si", "Si", "Si", "Si", "Si", "Si", "Si", "Si", "Ir", "Ir", "Ir", "Ir", "Ir", "Ir", "Ir", "Ir", "Ir", "Ir", "Si", "Si", "Si", "Si", "Si", "Si", "Si", "Si", "Si", "Si", "Ir", "Ir", "Ir", "Ir", "Ir", "Ir", "Ir", "Ir", "Ir", "Ir", "Si", "Si", "Si", "Si", "Si", "Si", "Si", "Si", "Si", "Si", "Ir", "Ir", "Ir", "Ir", "Ir", "Ir", "Ir", "Ir", "Ir", "Ir", "Si", "Si", "Si", "Si", "Si"], "cartesian_positions_angstrom": [[-3.076, -6.896, -17.188], [-5.249, -4.612, -17.2], [-7.393, -2.194, -17.167], [-0.935, -9.211, -17.16], [1.066, -11.286, -17.156], [-2.529, -1.765, -16.297], [-2.529, -10.812, -16.229], [-0.32, -3.771, -16.209], [-5.205, -2.471, -16.204], [1.232, -8.984, -16.167], [-3.046, -4.745, -16.165], [-6.933, -6.019, -16.192], [-0.921, -6.956, -16.151], [-4.504, -8.52, -16.072], [-5.504, -11.247, -16.015], [-4.747, -6.276, -15.166], [-0.447, -1.641, -15.132], [-2.387, -8.601, -15.09], [-6.861, -3.887, -15.106], [-5.909, -0.812, -14.65], [-1.288, -5.144, -14.586], [-3.571, -3.021, -14.541], [-0.389, -10.826, -14.413], [-5.873, -9.498, -14.459], [0.777, -7.314, -14.475], [-1.155, -1.282, -12.909], [-4.821, -5.749, -12.853], [-1.942, -9.088, -12.812], [-6.884, -3.847, -12.459], [-5.68, -1.232, -12.428], [-0.873, -5.035, -12.379], [-6.079, -9.248, -12.235], [-3.035, -3.36, -12.012], [0.21, -7.589, -11.974], [-3.901, -7.82, -11.565], [-7.914, -0.42, -11.366], [-6.643, -3.746, -9.615], [-2.388, -3.668, -9.425], [0.076, -7.504, -9.349], [-2.146, -11.266, -9.507], [-4.21, -7.514, -9.03], [0.059, -0.09, -8.927], [-6.463, -8.777, -8.414], [-0.087, -4.919, -8.485], [-2.006, -8.937, -8.38], [-4.522, -4.915, -8.438], [-6.28, -1.31, -8.392], [-2.327, -1.207, -8.402], [-6.519, -8.782, -5.757], [0.0, -5.018, -5.757], [-2.173, -8.782, -5.757], [-4.346, -5.018, -5.757], [-6.519, -1.255, -5.757], [-2.173, -1.255, -5.757], [-4.346, -7.528, -4.877], [-6.519, -3.764, -4.877], [0.0, -7.528, -4.877], [-2.173, -3.764, -4.877], [-4.346, 0.0, -4.877], [0.0, 0.0, -4.877], [-4.346, -7.528, -2.212], [-6.519, -3.764, -2.212], [0.0, -7.528, -2.212], [-2.173, -3.764, -2.212], [-4.346, 0.0, -2.212], [0.0, 0.0, -2.212], [-6.519, -8.782, -1.332], [0.0, -5.018, -1.332], [-2.173, -8.782, -1.332], [-4.346, -5.018, -1.332], [-6.519, -1.255, -1.332], [-2.173, -1.255, -1.332], [-6.519, -8.782, 1.332], [0.0, -5.018, 1.332], [-2.173, -8.782, 1.332], [-4.346, -5.018, 1.332], [-6.519, -1.255, 1.332], [-2.173, -1.255, 1.332], [-4.346, -7.528, 2.212], [-6.519, -3.764, 2.212], [0.0, -7.528, 2.212], [-2.173, -3.764, 2.212], [-4.346, 0.0, 2.212], [0.0, 0.0, 2.212], [-4.346, -7.528, 4.877], [-6.519, -3.764, 4.877], [0.0, -7.528, 4.877], [-2.173, -3.764, 4.877], [-4.346, 0.0, 4.877], [0.0, 0.0, 4.877], [-6.519, -8.782, 5.757], [0.0, -5.018, 5.757], [-2.173, -8.782, 5.757], [-4.346, -5.018, 5.757], [-6.519, -1.255, 5.757], [-2.173, -1.255, 5.757], [-6.498, -8.885, 8.391], [-0.12, -4.958, 8.428], [-2.06, -8.786, 8.48], [-4.368, -4.952, 8.383], [-6.443, -1.242, 8.399], [-2.252, -1.364, 8.511], [-4.315, -7.518, 8.921], [-6.609, -3.788, 9.156], [-0.051, -0.175, 9.223], [0.102, -7.429, 9.284], [-4.313, 0.008, 9.495], [-2.214, -3.815, 9.796], [-3.159, -5.961, 11.361], [-5.202, -2.747, 11.493], [-5.129, -11.077, 11.513], [-7.09, -7.289, 11.542], [-0.448, -3.04, 11.704], [-1.503, -10.345, 12.081], [-5.568, -5.405, 12.584], [-6.231, -1.418, 13.258], [-2.089, -5.856, 13.373], [-4.175, -3.667, 13.419], [-6.01, -10.421, 13.453], [0.684, -7.833, 13.584], [-0.796, -2.543, 13.884], [-7.343, -4.742, 13.957], [-2.738, -9.411, 14.038], [-2.909, -0.195, 14.032], [-5.026, -6.945, 14.227], [-0.3, -6.176, 14.941], [-0.754, -0.357, 14.987], [-2.432, -4.052, 14.986], [-4.459, -1.794, 15.015], [-2.845, -7.29, 15.054], [-7.369, -2.498, 15.017], [-4.287, -10.986, 15.046], [-6.428, -8.767, 15.067], [-0.577, -9.259, 15.134], [-5.296, -4.692, 15.268], [-6.787, -6.489, 16.078], [-0.206, -4.077, 16.072], [-2.308, -1.898, 16.116], [-4.356, -8.79, 16.165], [-2.163, -10.918, 16.154], [-7.698, -0.787, 16.877], [1.025, -9.849, 16.9], [-5.616, -3.002, 16.913], [-1.198, -7.589, 16.894], [-3.5, -5.367, 16.842], [-1.145, -0.73, 17.893], [-1.108, -9.79, 17.962], [-7.766, -2.951, 17.906], [-3.339, -7.515, 17.919], [-5.637, -5.218, 17.972], [-3.934, -10.536, 17.922], [-6.16, -8.256, 17.894], [-4.021, -1.469, 17.91], [0.24, -5.922, 17.834], [-1.938, -3.689, 17.849], [-6.098, -10.409, 18.935], [0.392, -8.111, 18.913], [-6.167, -1.398, 18.967], [-1.874, -5.871, 18.908], [-4.057, -3.665, 18.936], [-0.766, -2.532, 19.677], [-2.87, -0.265, 19.708], [-7.313, -4.76, 19.682], [-2.855, -9.273, 19.721], [-5.091, -6.977, 19.679], [-0.721, -0.361, 20.712], [-0.712, -9.383, 20.731], [-7.316, -2.586, 20.736], [-2.971, -7.091, 20.711], [-5.186, -4.796, 20.777], [-4.398, -10.901, 20.718], [-6.604, -8.606, 20.697], [-4.422, -1.861, 20.736], [-0.144, -6.354, 20.658], [-2.314, -4.101, 20.684], [-4.474, -8.699, 21.731], [-6.674, -6.434, 21.743], [-2.259, -10.969, 21.754], [-0.159, -4.179, 21.744], [-2.276, -1.926, 21.758], [-7.695, -0.776, 22.519], [0.998, -9.833, 22.493], [-5.571, -3.036, 22.545], [-1.223, -7.598, 22.481], [-3.45, -5.312, 22.513], [-1.144, -0.716, 23.548], [-1.126, -9.788, 23.543], [-7.717, -2.932, 23.551], [-3.351, -7.475, 23.519], [-5.587, -5.19, 23.622], [-3.978, -10.466, 23.503], [-6.196, -8.175, 23.503], [-3.988, -1.486, 23.556], [0.308, -5.924, 23.442], [-1.874, -3.693, 23.485], [-6.145, -10.365, 24.509], [0.353, -8.138, 24.51], [-6.12, -1.326, 24.594], [-1.822, -5.891, 24.507], [-4.008, -3.667, 24.616]]}, "structure_relaxed_in_r2scan": {"lattice_angstrom": [[-8.692, 0.0, 0.0], [2.173, -11.292, 0.0], [2.363, -4.725, 42.547]], "species": ["Si", "Si", "Si", "Si", "Si", "Ir", "Ir", "Ir", "Ir", "Ir", "Ir", "Ir", "Ir", "Ir", "Ir", "Si", "Si", "Si", "Si", "Si", "Si", "Si", "Cd", "Si", "Si", "Se", "Se", "Se", "Cd", "Se", "Se", "Se", "Cd", "Cd", "Cd", "Cd", "Se", "Se", "Se", "Se", "Se", "Se", "Cd", "Cd", "Cd", "Cd", "Cd", "Cd", "Se", "Se", "Se", "Se", "Se", "Se", "Cd", "Cd", "Cd", "Cd", "Cd", "Cd", "Se", "Se", "Se", "Se", "Se", "Se", "Cd", "Cd", "Cd", "Cd", "Cd", "Cd", "Se", "Se", "Se", "Se", "Se", "Se", "Cd", "Cd", "Cd", "Cd", "Cd", "Cd", "Se", "Se", "Se", "Se", "Se", "Se", "Cd", "Cd", "Cd", "Cd", "Cd", "Cd", "Se", "Se", "Se", "Se", "Se", "Se", "Cd", "Cd", "Cd", "Cd", "Cd", "Cd", "Se", "Se", "Se", "Se", "Se", "Se", "Ir", "Si", "Si", "Si", "Si", "Si", "Si", "Si", "Si", "Si", "Si", "Ir", "Ir", "Ir", "Ir", "Ir", "Ir", "Ir", "Ir", "Ir", "Ir", "Si", "Si", "Si", "Si", "Si", "Si", "Si", "Si", "Si", "Si", "Ir", "Ir", "Ir", "Ir", "Ir", "Ir", "Ir", "Ir", "Ir", "Ir", "Si", "Si", "Si", "Si", "Si", "Si", "Si", "Si", "Si", "Si", "Ir", "Ir", "Ir", "Ir", "Ir", "Ir", "Ir", "Ir", "Ir", "Ir", "Si", "Si", "Si", "Si", "Si", "Si", "Si", "Si", "Si", "Si", "Ir", "Ir", "Ir", "Ir", "Ir", "Ir", "Ir", "Ir", "Ir", "Ir", "Si", "Si", "Si", "Si", "Si"], "cartesian_positions_angstrom": [[-3.081, -6.91, -17.187], [-5.227, -4.612, -17.202], [-7.359, -2.159, -17.208], [-0.951, -9.208, -17.196], [1.062, -11.289, -17.193], [-2.46, -1.794, -16.335], [-2.541, -10.769, -16.264], [-0.277, -3.725, -16.243], [-5.178, -2.463, -16.218], [1.205, -8.984, -16.171], [-3.025, -4.773, -16.184], [-6.927, -5.979, -16.186], [-0.926, -7.011, -16.152], [-4.498, -8.499, -16.069], [-5.555, -11.217, -16.005], [-4.744, -6.257, -15.15], [-0.422, -1.644, -15.084], [-2.404, -8.592, -15.055], [-6.846, -3.855, -15.093], [-5.939, -0.821, -14.7], [-1.268, -5.144, -14.632], [-3.551, -3.024, -14.559], [-0.479, -10.941, -14.385], [-5.886, -9.483, -14.456], [0.785, -7.286, -14.465], [-1.126, -1.307, -12.876], [-4.837, -5.77, -12.826], [-1.966, -9.12, -12.8], [-6.873, -3.82, -12.438], [-5.666, -1.2, -12.479], [-0.851, -5.024, -12.432], [-6.059, -9.247, -12.231], [-3.081, -3.447, -12.048], [0.188, -7.605, -11.978], [-3.885, -7.812, -11.548], [-7.877, -0.416, -11.363], [-6.656, -3.742, -9.581], [-2.391, -3.682, -9.432], [0.073, -7.5, -9.339], [-2.149, -11.266, -9.488], [-4.212, -7.511, -9.015], [0.058, -0.086, -8.929], [-6.466, -8.776, -8.418], [-0.11, -4.924, -8.488], [-2.007, -8.928, -8.381], [-4.526, -4.912, -8.438], [-6.29, -1.309, -8.39], [-2.316, -1.22, -8.413], [-6.519, -8.782, -5.757], [0.0, -5.018, -5.757], [-2.173, -8.782, -5.757], [-4.346, -5.018, -5.757], [-6.519, -1.255, -5.757], [-2.173, -1.255, -5.757], [-4.346, -7.528, -4.877], [-6.519, -3.764, -4.877], [0.0, -7.528, -4.877], [-2.173, -3.764, -4.877], [-4.346, 0.0, -4.877], [0.0, 0.0, -4.877], [-4.346, -7.528, -2.212], [-6.519, -3.764, -2.212], [0.0, -7.528, -2.212], [-2.173, -3.764, -2.212], [-4.346, 0.0, -2.212], [0.0, 0.0, -2.212], [-6.519, -8.782, -1.332], [0.0, -5.018, -1.332], [-2.173, -8.782, -1.332], [-4.346, -5.018, -1.332], [-6.519, -1.255, -1.332], [-2.173, -1.255, -1.332], [-6.519, -8.782, 1.332], [0.0, -5.018, 1.332], [-2.173, -8.782, 1.332], [-4.346, -5.018, 1.332], [-6.519, -1.255, 1.332], [-2.173, -1.255, 1.332], [-4.346, -7.528, 2.212], [-6.519, -3.764, 2.212], [0.0, -7.528, 2.212], [-2.173, -3.764, 2.212], [-4.346, 0.0, 2.212], [0.0, 0.0, 2.212], [-4.346, -7.528, 4.877], [-6.519, -3.764, 4.877], [0.0, -7.528, 4.877], [-2.173, -3.764, 4.877], [-4.346, 0.0, 4.877], [0.0, 0.0, 4.877], [-6.519, -8.782, 5.757], [0.0, -5.018, 5.757], [-2.173, -8.782, 5.757], [-4.346, -5.018, 5.757], [-6.519, -1.255, 5.757], [-2.173, -1.255, 5.757], [-6.523, -8.875, 8.386], [-0.152, -4.967, 8.429], [-2.095, -8.787, 8.478], [-4.416, -4.954, 8.382], [-6.519, -1.246, 8.387], [-2.297, -1.361, 8.482], [-4.344, -7.519, 8.966], [-6.658, -3.781, 9.204], [-0.123, -0.163, 9.253], [0.07, -7.442, 9.308], [-4.391, -0.026, 9.47], [-2.267, -3.823, 9.776], [-3.174, -5.952, 11.409], [-5.208, -2.71, 11.472], [-5.152, -10.991, 11.476], [-7.092, -7.274, 11.555], [-0.505, -2.962, 11.658], [-1.496, -10.372, 11.983], [-5.552, -5.399, 12.631], [-6.239, -1.428, 13.283], [-2.077, -5.85, 13.419], [-4.189, -3.64, 13.42], [-5.963, -10.429, 13.467], [0.704, -7.848, 13.621], [-0.815, -2.549, 13.867], [-7.349, -4.74, 13.988], [-2.672, -9.429, 14.012], [-2.911, -0.198, 13.96], [-5.002, -6.959, 14.256], [-0.282, -6.179, 14.946], [-0.784, -0.367, 14.988], [-2.44, -4.02, 15.002], [-4.43, -1.797, 15.007], [-2.831, -7.339, 15.051], [-7.418, -2.519, 15.024], [-4.238, -10.999, 15.041], [-6.39, -8.778, 15.063], [-0.528, -9.349, 15.146], [-5.292, -4.71, 15.283], [-6.782, -6.493, 16.115], [-0.241, -4.083, 16.083], [-2.308, -1.884, 16.12], [-4.32, -8.821, 16.162], [-2.125, -10.935, 16.161], [-7.674, -0.762, 16.862], [1.089, -9.831, 16.911], [-5.634, -2.998, 16.901], [-1.148, -7.607, 16.88], [-3.543, -5.394, 16.881], [-1.123, -0.716, 17.904], [-1.027, -9.799, 17.968], [-7.798, -2.909, 17.914], [-3.26, -7.565, 17.904], [-5.694, -5.179, 17.985], [-3.869, -10.556, 17.916], [-6.082, -8.263, 17.894], [-4.004, -1.48, 17.91], [0.199, -5.864, 17.828], [-1.975, -3.679, 17.864], [-6.05, -10.408, 18.946], [0.454, -8.07, 18.902], [-6.166, -1.404, 18.965], [-1.893, -5.868, 18.903], [-4.088, -3.668, 18.941], [-0.795, -2.538, 19.681], [-2.852, -0.272, 19.71], [-7.345, -4.741, 19.688], [-2.8, -9.268, 19.721], [-5.06, -6.938, 19.666], [-0.691, -0.371, 20.726], [-0.645, -9.396, 20.73], [-7.341, -2.567, 20.747], [-2.953, -7.092, 20.704], [-5.229, -4.758, 20.789], [-4.352, -10.915, 20.71], [-6.543, -8.619, 20.684], [-4.424, -1.856, 20.73], [-0.157, -6.338, 20.644], [-2.36, -4.089, 20.694], [-4.428, -8.706, 21.717], [-6.677, -6.445, 21.72], [-2.229, -10.958, 21.757], [-0.196, -4.185, 21.754], [-2.286, -1.924, 21.776], [-7.692, -0.752, 22.526], [1.043, -9.819, 22.483], [-5.606, -3.008, 22.546], [-1.173, -7.615, 22.46], [-3.497, -5.367, 22.542], [-1.153, -0.704, 23.55], [-1.086, -9.807, 23.541], [-7.774, -2.907, 23.552], [-3.261, -7.563, 23.512], [-5.641, -5.139, 23.612], [-3.973, -10.474, 23.505], [-6.145, -8.172, 23.482], [-4.016, -1.477, 23.559], [0.319, -5.948, 23.429], [-1.922, -3.704, 23.49], [-6.142, -10.362, 24.544], [0.396, -8.155, 24.506], [-6.147, -1.317, 24.623], [-1.809, -5.898, 24.505], [-4.054, -3.652, 24.619]]}}, {"contact_face": "(001)", "contact_strains_percent": [3.7, 2.0], "area_angstrom2": 114.5, "formula": "Cd55Ir48Se57Si48", "electron_barrier_eV": -0.18, "hole_barrier_eV": 1.59, "interface_energy_J_per_m2": 1.6, "rough_electron_barrier_at_the_opposite_face_eV": 0.24, "k_mesh": [4, 4, 1], "largest_force_eV_per_angstrom": 0.079, "relaxation_settled": true, "thickest_mixed_layer_angstrom": 0.0, "contact_atoms": 96, "contact_atoms_over_3.6_angstrom_from_the_semiconductors": 63, "structure_from_the_learned_potential": {"lattice_angstrom": [[-2.173, 11.292, 0.0], [-8.692, -7.528, 0.0], [1.44, 6.855, 40.36]], "species": ["Si", "Si", "Si", "Si", "Si", "Si", "Si", "Si", "Si", "Si", "Si", "Si", "Ir", "Ir", "Ir", "Ir", "Ir", "Ir", "Ir", "Ir", "Ir", "Ir", "Ir", "Ir", "Si", "Si", "Si", "Si", "Si", "Si", "Cd", "Se", "Se", "Se", "Se", "Se", "Se", "Se", "Cd", "Cd", "Cd", "Cd", "Cd", "Cd", "Se", "Se", "Se", "Se", "Se", "Se", "Se", "Cd", "Cd", "Cd", "Cd", "Cd", "Cd", "Cd", "Se", "Se", "Se", "Se", "Se", "Se", "Se", "Cd", "Cd", "Cd", "Cd", "Cd", "Cd", "Cd", "Se", "Se", "Se", "Se", "Se", "Se", "Se", "Cd", "Cd", "Cd", "Cd", "Cd", "Cd", "Cd", "Se", "Se", "Se", "Se", "Se", "Se", "Se", "Cd", "Cd", "Cd", "Cd", "Cd", "Cd", "Cd", "Se", "Se", "Se", "Se", "Se", "Se", "Se", "Cd", "Cd", "Cd", "Cd", "Cd", "Cd", "Cd", "Se", "Se", "Se", "Se", "Se", "Se", "Se", "Cd", "Cd", "Cd", "Cd", "Cd", "Cd", "Cd", "Se", "Se", "Se", "Se", "Se", "Se", "Se", "Cd", "Se", "Cd", "Cd", "Cd", "Cd", "Cd", "Si", "Si", "Si", "Si", "Si", "Si", "Ir", "Ir", "Ir", "Ir", "Ir", "Ir", "Ir", "Ir", "Ir", "Ir", "Ir", "Ir", "Si", "Si", "Si", "Si", "Si", "Si", "Si", "Si", "Si", "Si", "Si", "Si", "Ir", "Ir", "Ir", "Ir", "Ir", "Ir", "Ir", "Ir", "Ir", "Ir", "Ir", "Ir", "Si", "Si", "Si", "Si", "Si", "Si", "Si", "Si", "Si", "Si", "Si", "Si", "Ir", "Ir", "Ir", "Ir", "Ir", "Ir", "Ir", "Ir", "Ir", "Ir", "Ir", "Ir"], "cartesian_positions_angstrom": [[-2.686, 1.524, -17.902], [-7.042, -2.146, -17.776], [-4.886, 4.02, -17.777], [-7.132, 6.547, -17.816], [-2.686, 10.169, -17.665], [-9.247, 0.199, -17.667], [-7.622, -4.81, -17.108], [-5.458, 1.363, -17.033], [-3.079, -1.184, -16.842], [-1.127, 5.127, -16.957], [-3.288, 7.49, -16.754], [-7.856, 3.726, -16.596], [-5.935, 7.83, -16.161], [-7.717, 1.244, -16.108], [-1.385, 2.786, -16.18], [-5.66, -1.074, -16.083], [-10.166, 4.137, -16.096], [-3.449, 5.032, -16.081], [-3.598, 0.894, -15.832], [-5.655, 3.324, -15.685], [-7.895, -2.943, -15.594], [-8.078, 6.018, -15.596], [-3.358, 9.426, -15.519], [-9.884, -0.524, -15.432], [-5.503, 5.765, -15.141], [-9.595, 2.131, -14.946], [-3.327, 3.049, -14.822], [-7.533, -0.617, -14.656], [-5.536, -3.008, -14.681], [-8.372, -5.315, -14.669], [-4.443, -0.442, -13.502], [-2.056, -1.461, -13.085], [-2.069, 6.354, -13.047], [-6.265, 5.734, -12.906], [-3.87, 2.32, -12.666], [-8.972, 2.598, -12.657], [-6.875, -0.564, -12.405], [-8.404, -5.015, -12.386], [-6.122, -3.315, -12.11], [-6.378, 3.221, -12.021], [-4.302, 7.406, -12.013], [-1.849, 4.028, -11.834], [-0.343, -0.043, -11.681], [-9.245, 0.258, -11.463], [-6.405, -3.702, -9.455], [-6.485, 3.681, -9.374], [-4.372, 7.546, -9.364], [-4.337, -0.005, -9.601], [-2.176, 3.782, -9.242], [-0.069, 0.04, -9.099], [-8.722, -0.009, -8.966], [-8.601, -4.895, -8.433], [-2.287, 6.27, -8.369], [-6.333, -1.211, -8.424], [-8.686, 2.576, -8.398], [-2.354, -1.205, -8.406], [-4.346, 2.33, -8.423], [-6.506, 6.222, -8.445], [-8.692, -5.018, -5.757], [-2.173, 6.273, -5.757], [-6.519, -1.255, -5.757], [-8.692, 2.509, -5.757], [-2.173, -1.255, -5.757], [-4.346, 2.509, -5.757], [-6.519, 6.273, -5.757], [-6.519, -3.764, -4.877], [-8.692, 0.0, -4.877], [-4.346, 0.0, -4.877], [-6.519, 3.764, -4.877], [0.0, 0.0, -4.877], [-2.173, 3.764, -4.877], [-4.346, 7.528, -4.877], [-6.519, -3.764, -2.212], [-8.692, 0.0, -2.212], [-4.346, 0.0, -2.212], [-6.519, 3.764, -2.212], [0.0, 0.0, -2.212], [-2.173, 3.764, -2.212], [-4.346, 7.528, -2.212], [-8.692, -5.018, -1.332], [-2.173, 6.273, -1.332], [-6.519, -1.255, -1.332], [-8.692, 2.509, -1.332], [-2.173, -1.255, -1.332], [-4.346, 2.509, -1.332], [-6.519, 6.273, -1.332], [-8.692, -5.018, 1.332], [-2.173, 6.273, 1.332], [-6.519, -1.255, 1.332], [-8.692, 2.509, 1.332], [-2.173, -1.255, 1.332], [-4.346, 2.509, 1.332], [-6.519, 6.273, 1.332], [-6.519, -3.764, 2.212], [-8.692, 0.0, 2.212], [-4.346, 0.0, 2.212], [-6.519, 3.764, 2.212], [0.0, 0.0, 2.212], [-2.173, 3.764, 2.212], [-4.346, 7.528, 2.212], [-6.519, -3.764, 4.877], [-8.692, 0.0, 4.877], [-4.346, 0.0, 4.877], [-6.519, 3.764, 4.877], [0.0, 0.0, 4.877], [-2.173, 3.764, 4.877], [-4.346, 7.528, 4.877], [-8.692, -5.018, 5.757], [-2.173, 6.273, 5.757], [-6.519, -1.255, 5.757], [-8.692, 2.509, 5.757], [-2.173, -1.255, 5.757], [-4.346, 2.509, 5.757], [-6.519, 6.273, 5.757], [-8.71, -4.982, 8.388], [-2.168, 6.333, 8.391], [-6.547, -1.194, 8.39], [-8.728, 2.431, 8.433], [-2.257, -1.304, 8.518], [-4.336, 2.488, 8.499], [-6.463, 6.166, 8.45], [-6.582, 3.652, 9.296], [-6.481, -3.761, 9.041], [-0.044, 0.002, 9.145], [-2.196, 3.865, 9.208], [-4.339, 7.48, 9.383], [-4.42, -0.052, 9.446], [-8.69, -0.045, 9.436], [-5.712, -3.134, 11.516], [-10.485, 4.045, 11.708], [-3.926, 6.211, 11.859], [-1.424, 3.508, 11.838], [-9.089, -0.33, 12.006], [-4.767, 0.985, 11.968], [-6.993, 3.899, 12.307], [-7.324, -4.924, 12.467], [-2.316, -1.707, 12.876], [-4.222, 3.666, 12.846], [-1.878, 1.04, 12.955], [-6.314, 6.594, 13.016], [-9.851, 1.869, 13.124], [-7.166, -1.586, 13.185], [-5.448, 0.407, 14.146], [-3.396, 6.477, 14.164], [-1.342, 4.051, 14.126], [-7.431, 3.006, 14.474], [-3.504, -2.31, 14.741], [-8.004, -6.176, 14.854], [-9.707, -1.213, 14.978], [-3.098, 8.718, 15.076], [-7.739, -3.592, 15.09], [-7.815, 5.323, 15.073], [-3.27, 0.14, 15.232], [-5.23, 2.516, 15.192], [-7.453, 0.795, 15.538], [-3.258, 4.479, 15.464], [-5.548, -1.498, 15.546], [-1.283, 2.179, 15.578], [-9.514, 3.056, 15.637], [-5.244, 6.874, 15.627], [-1.167, -0.448, 16.299], [-5.758, 4.588, 16.32], [-5.633, -3.956, 16.323], [-9.905, 0.732, 16.445], [-7.841, -1.604, 16.468], [-3.46, 2.034, 16.627], [-1.854, 5.636, 17.153], [-3.889, 8.138, 17.28], [-8.449, -4.297, 17.268], [-6.199, 1.877, 17.322], [-4.016, -0.544, 17.366], [-8.371, 4.497, 17.292], [-2.118, 3.246, 18.172], [-6.438, -0.542, 18.165], [-4.29, 5.697, 18.081], [-8.602, 1.912, 18.139], [-4.37, -2.95, 18.065], [-8.699, -6.769, 18.04], [-4.321, 1.4, 18.763], [-8.686, -2.35, 18.659], [-6.492, 3.87, 18.561], [-2.015, 7.503, 18.672], [-6.556, -4.841, 18.593], [-2.104, -1.207, 18.587], [-3.937, 3.896, 19.552], [-8.281, 0.051, 19.553], [-6.135, 6.391, 19.432], [-10.469, 2.605, 19.443], [-6.154, -2.454, 19.58], [-1.804, 1.302, 19.569], [-1.28, 3.92, 20.408], [-5.637, 0.129, 20.415], [-3.48, 6.447, 20.309], [-7.846, 2.709, 20.319], [-3.475, -2.27, 20.317], [-7.826, -6.034, 20.292], [-9.57, -1.174, 21.278], [-5.4, 2.801, 21.161], [-3.171, 8.975, 21.143], [-7.502, 5.203, 21.182], [-3.123, 0.167, 21.248], [-7.439, -3.678, 21.212], [-3.129, 4.601, 21.725], [-7.502, 0.808, 21.712], [-5.331, 7.08, 21.659], [-9.709, 3.339, 21.651], [-5.298, -1.774, 21.83], [-0.93, 1.996, 21.807]]}, "structure_relaxed_in_r2scan": {"lattice_angstrom": [[-2.173, 11.292, 0.0], [-8.692, -7.528, 0.0], [1.443, 6.854, 40.277]], "species": ["Si", "Si", "Si", "Si", "Si", "Si", "Si", "Si", "Si", "Si", "Si", "Si", "Ir", "Ir", "Ir", "Ir", "Ir", "Ir", "Ir", "Ir", "Ir", "Ir", "Ir", "Ir", "Si", "Si", "Si", "Si", "Si", "Si", "Cd", "Se", "Se", "Se", "Se", "Se", "Se", "Se", "Cd", "Cd", "Cd", "Cd", "Cd", "Cd", "Se", "Se", "Se", "Se", "Se", "Se", "Se", "Cd", "Cd", "Cd", "Cd", "Cd", "Cd", "Cd", "Se", "Se", "Se", "Se", "Se", "Se", "Se", "Cd", "Cd", "Cd", "Cd", "Cd", "Cd", "Cd", "Se", "Se", "Se", "Se", "Se", "Se", "Se", "Cd", "Cd", "Cd", "Cd", "Cd", "Cd", "Cd", "Se", "Se", "Se", "Se", "Se", "Se", "Se", "Cd", "Cd", "Cd", "Cd", "Cd", "Cd", "Cd", "Se", "Se", "Se", "Se", "Se", "Se", "Se", "Cd", "Cd", "Cd", "Cd", "Cd", "Cd", "Cd", "Se", "Se", "Se", "Se", "Se", "Se", "Se", "Cd", "Cd", "Cd", "Cd", "Cd", "Cd", "Cd", "Se", "Se", "Se", "Se", "Se", "Se", "Se", "Cd", "Se", "Cd", "Cd", "Cd", "Cd", "Cd", "Si", "Si", "Si", "Si", "Si", "Si", "Ir", "Ir", "Ir", "Ir", "Ir", "Ir", "Ir", "Ir", "Ir", "Ir", "Ir", "Ir", "Si", "Si", "Si", "Si", "Si", "Si", "Si", "Si", "Si", "Si", "Si", "Si", "Ir", "Ir", "Ir", "Ir", "Ir", "Ir", "Ir", "Ir", "Ir", "Ir", "Ir", "Ir", "Si", "Si", "Si", "Si", "Si", "Si", "Si", "Si", "Si", "Si", "Si", "Si", "Ir", "Ir", "Ir", "Ir", "Ir", "Ir", "Ir", "Ir", "Ir", "Ir", "Ir", "Ir"], "cartesian_positions_angstrom": [[-2.703, 1.536, -17.869], [-7.05, -2.139, -17.699], [-4.867, 4.02, -17.763], [-7.126, 6.559, -17.818], [-2.702, 10.14, -17.645], [-9.16, 0.234, -17.689], [-7.642, -4.835, -17.056], [-5.453, 1.391, -17.049], [-3.088, -1.179, -16.794], [-1.119, 5.142, -16.965], [-3.194, 7.469, -16.85], [-7.953, 3.697, -16.491], [-5.952, 7.818, -16.137], [-7.675, 1.258, -16.102], [-1.403, 2.856, -16.145], [-5.669, -1.013, -16.031], [-10.232, 4.145, -16.042], [-3.41, 5.037, -16.109], [-3.629, 0.93, -15.816], [-5.688, 3.372, -15.686], [-7.892, -2.917, -15.565], [-8.097, 6.006, -15.58], [-3.378, 9.326, -15.545], [-9.829, -0.514, -15.431], [-5.444, 5.794, -15.14], [-9.622, 2.107, -14.946], [-3.384, 3.048, -14.814], [-7.541, -0.595, -14.616], [-5.519, -2.992, -14.678], [-8.402, -5.298, -14.646], [-4.45, -0.395, -13.506], [-2.061, -1.472, -13.099], [-2.069, 6.358, -13.054], [-6.245, 5.704, -12.915], [-3.876, 2.335, -12.634], [-8.99, 2.614, -12.672], [-6.898, -0.564, -12.371], [-8.452, -5.016, -12.359], [-6.137, -3.366, -12.146], [-6.383, 3.198, -12.046], [-4.332, 7.399, -12.042], [-1.887, 4.043, -11.829], [-0.365, -0.045, -11.702], [-9.272, 0.276, -11.463], [-6.411, -3.708, -9.451], [-6.487, 3.683, -9.38], [-4.371, 7.544, -9.374], [-4.334, -0.005, -9.567], [-2.172, 3.786, -9.226], [-0.067, 0.034, -9.109], [-8.729, -0.003, -8.961], [-8.599, -4.906, -8.442], [-2.288, 6.276, -8.373], [-6.355, -1.216, -8.44], [-8.682, 2.581, -8.403], [-2.34, -1.218, -8.412], [-4.349, 2.349, -8.433], [-6.508, 6.217, -8.463], [-8.692, -5.018, -5.757], [-2.173, 6.273, -5.757], [-6.519, -1.255, -5.757], [-8.692, 2.509, -5.757], [-2.173, -1.255, -5.757], [-4.346, 2.509, -5.757], [-6.519, 6.273, -5.757], [-6.519, -3.764, -4.877], [-8.692, 0.0, -4.877], [-4.346, 0.0, -4.877], [-6.519, 3.764, -4.877], [0.0, 0.0, -4.877], [-2.173, 3.764, -4.877], [-4.346, 7.528, -4.877], [-6.519, -3.764, -2.212], [-8.692, 0.0, -2.212], [-4.346, 0.0, -2.212], [-6.519, 3.764, -2.212], [0.0, 0.0, -2.212], [-2.173, 3.764, -2.212], [-4.346, 7.528, -2.212], [-8.692, -5.018, -1.332], [-2.173, 6.273, -1.332], [-6.519, -1.255, -1.332], [-8.692, 2.509, -1.332], [-2.173, -1.255, -1.332], [-4.346, 2.509, -1.332], [-6.519, 6.273, -1.332], [-8.692, -5.018, 1.332], [-2.173, 6.273, 1.332], [-6.519, -1.255, 1.332], [-8.692, 2.509, 1.332], [-2.173, -1.255, 1.332], [-4.346, 2.509, 1.332], [-6.519, 6.273, 1.332], [-6.519, -3.764, 2.212], [-8.692, 0.0, 2.212], [-4.346, 0.0, 2.212], [-6.519, 3.764, 2.212], [0.0, 0.0, 2.212], [-2.173, 3.764, 2.212], [-4.346, 7.528, 2.212], [-6.519, -3.764, 4.877], [-8.692, 0.0, 4.877], [-4.346, 0.0, 4.877], [-6.519, 3.764, 4.877], [0.0, 0.0, 4.877], [-2.173, 3.764, 4.877], [-4.346, 7.528, 4.877], [-8.692, -5.018, 5.757], [-2.173, 6.273, 5.757], [-6.519, -1.255, 5.757], [-8.692, 2.509, 5.757], [-2.173, -1.255, 5.757], [-4.346, 2.509, 5.757], [-6.519, 6.273, 5.757], [-8.732, -4.975, 8.378], [-2.213, 6.33, 8.397], [-6.568, -1.223, 8.397], [-8.727, 2.402, 8.418], [-2.274, -1.298, 8.503], [-4.355, 2.522, 8.485], [-6.481, 6.129, 8.424], [-6.612, 3.632, 9.401], [-6.488, -3.8, 9.086], [-0.041, -0.003, 9.115], [-2.204, 3.867, 9.256], [-4.402, 7.491, 9.391], [-4.445, -0.015, 9.394], [-8.727, -0.076, 9.444], [-5.636, -3.228, 11.517], [-10.421, 4.05, 11.658], [-3.954, 6.205, 11.834], [-1.296, 3.509, 11.863], [-9.052, -0.362, 12.046], [-4.585, 0.948, 11.937], [-6.903, 3.836, 12.18], [-7.225, -4.999, 12.616], [-2.211, -1.771, 12.847], [-4.195, 3.639, 12.835], [-1.828, 0.96, 12.974], [-6.368, 6.402, 13.112], [-9.783, 1.902, 13.097], [-7.054, -1.628, 13.127], [-5.451, 0.453, 14.079], [-3.412, 6.486, 14.11], [-1.31, 4.077, 14.119], [-7.419, 3.267, 14.484], [-3.44, -2.23, 14.724], [-8.106, -6.258, 14.948], [-9.72, -1.202, 14.938], [-3.016, 8.653, 15.054], [-7.747, -3.54, 15.138], [-7.996, 5.472, 15.321], [-3.32, 0.256, 15.276], [-5.289, 2.535, 15.158], [-7.495, 0.787, 15.533], [-3.276, 4.509, 15.41], [-5.567, -1.434, 15.489], [-1.331, 2.244, 15.544], [-9.494, 3.014, 15.601], [-5.228, 6.899, 15.64], [-1.3, -0.598, 16.295], [-5.793, 4.64, 16.348], [-5.37, -3.692, 16.108], [-9.872, 0.754, 16.443], [-7.814, -1.54, 16.458], [-3.494, 2.151, 16.621], [-1.832, 5.657, 17.12], [-3.852, 8.099, 17.286], [-8.585, -4.263, 17.271], [-6.211, 1.86, 17.266], [-4.012, -0.46, 17.409], [-8.383, 4.326, 17.415], [-2.157, 3.37, 18.138], [-6.384, -0.502, 18.144], [-4.179, 5.687, 18.022], [-8.553, 1.953, 18.103], [-4.391, -2.946, 18.113], [-8.721, -6.828, 17.968], [-4.355, 1.547, 18.769], [-8.654, -2.271, 18.653], [-6.374, 3.838, 18.578], [-1.911, 7.523, 18.658], [-6.623, -4.851, 18.316], [-2.116, -1.248, 18.549], [-3.975, 3.921, 19.597], [-8.249, 0.066, 19.559], [-6.068, 6.385, 19.372], [-10.49, 2.571, 19.384], [-6.167, -2.429, 19.542], [-1.819, 1.324, 19.461], [-1.306, 3.946, 20.418], [-5.613, 0.207, 20.39], [-3.394, 6.484, 20.235], [-7.837, 2.689, 20.28], [-3.49, -2.266, 20.36], [-7.778, -6.026, 20.136], [-9.582, -1.184, 21.239], [-5.469, 2.827, 21.152], [-3.189, 8.966, 21.058], [-7.518, 5.188, 21.085], [-3.077, 0.156, 21.14], [-7.383, -3.762, 21.094], [-3.225, 4.655, 21.735], [-7.53, 0.786, 21.709], [-5.275, 6.989, 21.615], [-9.727, 3.357, 21.558], [-5.36, -1.711, 21.807], [-0.862, 1.927, 21.697]]}}], "notes_on_the_results": {"notes": ["in cell 1 the two interfaces together are rich in the semiconductor's anions, as the search could choose among a face's endings and add atoms; a real contact with fewer to draw on could have another barrier", "at electron barriers under 0.16 eV the Fermi level is inside r²SCAN's own conduction band, whose electrons may hold the barrier up", "the search could add or remove atoms at the chemical potentials given, as if from a reservoir, and the interface energy includes what that gained; had the two crystals been their only source, with pure elements left over, the same cells would give 2.09 J/m², or less if those elements reacted in turn", "the learned potential has this contact's own cell up to 5% from r²SCAN's, so its choice of cells, and the strain energy that the interface energy rests on, are less sure", "the calculated gap is 0.2 to 0.4 eV narrower than the measured one"]}, "run_times": ["structure search with the learned potential PET-MAD, 2 runs (200 to 208 atoms): 1,055 to 1,914 s each on 16 vCPUs (AMD EPYC).", "r²SCAN relaxation in our DFT code, 2 runs (200 to 208 atoms): 558 to 805 s each on 60 vCPUs (Intel Xeon).", "r²SCAN single point in our DFT code (200 atoms): 543 s on 60 vCPUs (AMD EPYC).", "r²SCAN single point in our DFT code (208 atoms): 478 s on 60 vCPUs (AMD EPYC)."]}